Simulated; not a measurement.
{"formula": "Zr8Co3Au", "space_group": "C222", "property": "Bader charges", "method": {"name": "r²SCAN, with Bader's analysis of the density", "program": "our DFT code", "known_error": "In our tests on over 100 crystals, our DFT code's and VASP's mean charges of an element differed by 0.01 e in the median, and by about 0.3 e at most, in perchlorates, where our DFT code's match a calculation with all the electrons."}, "notes": ["Sites are numbered by element in the order of the structure's list, and are given only where an element's atoms differ by 0.05 e or more.", "A Bader charge is not an oxidation state: in a salt it's usually smaller, and in an alloy it also counts how the atoms share the space.", "Our own script averages the atoms' charges, and gives any maximum of the density on a bond between two like atoms of a non-metal or metalloid to those atoms.", "Electrons between the atoms, as in an electride, count as an atom's unless the density has a maximum there.", "The values leave out spin–orbit coupling.", "The remaining notes are on the crystal's structure and ground state.", "r²SCAN puts the magnetic metals Cr, Fe and Co too low in energy beside many of their compounds, so one that has been made can seem unstable, most of all where that element is among its competing phases.", "r²SCAN can give a metal moments that are too large, or that the real one lacks, and can choose the wrong order."], "caution": "The crystal's structure or ground state is in some doubt; see the notes after the results.", "values": {"mean_charges_e": {"Zr": 0.86, "Co": -1.62, "Au": -2.05}, "charges_of_unlike_sites_e": {"Co1": -1.72, "Co2": -1.78, "Co3": -1.36}, "mean_basin_volumes_Å3": {"Zr": 18.3, "Co": 19.4, "Au": 25.5}}, "structure": {"cell": {"a": 5.492, "b": 9.151, "c": 9.171}, "sites": [["Zr", "4k", 0.25, 0.25, 0.591], ["Zr", "4k", 0.25, 0.25, 0.9214], ["Zr", "8l", 0.2445, 0.4188, 0.2353], ["Co", "2a", 0, 0, 0], ["Co", "2b", 0, 0.5, 0], ["Co", "2c", 0.5, 0, 0.5], ["Au", "2d", 0, 0, 0.5]], "relaxed_in": "r²SCAN", "starting_structure": "a calculated one, made by putting other elements into a structure from the Materials Project or the Crystallography Open Database and relaxing it with the learned potential PET-OMat"}, "ground_state": {"method": "r²SCAN", "program": "our DFT code", "energy_above_hull_meV_per_atom": 74, "magnetic_order": "ferrimagnetic", "kind_of_order_is_decided_in_this_method": false}, "notes_on_the_results": {"notes": ["The remaining notes are on the crystal's structure and ground state.", "The magnetic order is undecided, since the lowest states are too close to rank with confidence."]}, "run_times": {"this_property": ["Our DFT code, r²SCAN single point with Bader charges (12 atoms, 384 k-points, spin-polarised): 3.0 min on 16 vCPUs (AMD EPYC)."]}}